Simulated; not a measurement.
{"step": "SiN(C(CH3)(NCH3))(CH3)* → Me-amd* + Si*", "abbreviations": {"Me-amd": "N,N'-dimethylacetamidinate, C4H9N2"}, "face": "CoSi(100)", "about": "Part of a network of reactions for the thermal atomic layer deposition of CoSi on itself. The slab was cut from the crystal at rev-vdW-DF2's lattice (a = 4.419 Å), and is 7.5 Å thick, with its lowest 50% of atoms held and Co and Si outermost. In rev-vdW-DF2 it had the lowest surface energy, by only 1 to 3%, of 29 endings of 6 low-index faces that aren't polar, each in its smallest cell, at chemical potentials midway between those of the film's equilibria with its two neighbouring solids. In rev-vdW-DF2's tests of this slab with Cl, CO and an adatom, a finer k-mesh than the energies' moved an energy of adsorption by up to 0.008 eV (0.5%), a wider cell (where the site was the same) by 0.005 eV (0.3%), and more held layers by 0.01 eV (0.7%), where the percentages are of those energies' mean size. The clean slab has no moment in rev-vdW-DF2, but r²SCAN+rVV10 has a magnetic state that is 20 meV an atom lower, which isn't used.", "method": "Plane-wave PAW DFT in our DFT code. rev-vdW-DF2 made the structures and vibrations, from starts that learned potentials proposed, and r²SCAN+rVV10, optB88-vdW and RPBE are single points on those structures. optB88-vdW is close kin to rev-vdW-DF2, so their agreement shows little, and RPBE has no dispersion, so it binds large fragments too weakly. A star marks what is adsorbed. Each fragment is alone in its cell on a clean face, where a film that grows is crowded and rough. Energies are electronic, with no zero-point energy unless they say so. The slab is Co48Si48, with its lowest 48 atoms held, in a cell of 1.17 nm² by 25 Å, with a dipole correction. Its k-mesh is 2×2 shifted for structures and 3×3 for energies, which are extrapolated from a Gaussian smearing of 0.2 eV. Each energy had a search for lower electronic states. rev-vdW-DF2's also tested for a magnet, and the other methods have spin only where it found one. Wavenumbers are with the slab held still, so by the reduced mass the stretch of a bond to one of its atoms is too low, by up to about half where that atom is much the lighter. Reactants and products are each at their lowest found, and apart, from runs that aren't among those timed here. Atoms count as bonded within 1.22 times the sum of their covalent radii plus 0.1 Å, and hollows of different stacking aren't told apart.", "search": "The learned potential PET-MAD began 18 scans and 40 guesses with the bonds half made, and refined the lowest, which it also tried at 24 other places. Another learned potential climbed from 32 copies of the lowest tops. DFT tried 3 of the lowest paths, and a lower one may exist. Moves between sites and conformers are taken to be faster than the step. One calculator jumped between all these structures, which is the likely cause of any warning on its trajectory's energy.", "known_errors": ["Against 15 barriers of small molecules on Ru, Rh, Ir and NiAl, derived from measurements (three are those of functionals that match molecular beams, one of them RPBE), the mean absolute error was 0.41 eV (46% of the mean size) in rev-vdW-DF2, 0.50 (55%) in r²SCAN+rVV10, 0.35 (39%) in optB88-vdW and 0.16 (18%) in RPBE. On average rev-vdW-DF2 put the 7 from the gas 0.56 eV (77%) too low, the 5 splittings on the surface 0.29 eV (31%) too low and the 3 recombinations 0.28 eV (22%) too high. In rev-vdW-DF2, 29 differences between them of over 0.2 eV (0.87 on average) were 58% off, and 86% had the right sign. So rev-vdW-DF2 missed our pass mark (0.2 eV and 25%, with differences under 50% off and 85% right in sign). RPBE met it. Trends between faces are barely tested. No measured case had a halogen, a precursor or a large ligand, or was on Mo or a silicide.", "A random 162 steps were searched again on PET-MAD alone, about three times as hard and from another seed. In rev-vdW-DF2 its top was over 0.1 eV lower (about 14% of a typical barrier) in 24, and that much higher in 11. Only 10 of the lower ones were converged saddles that lead to the products, and those were at most 0.5 eV lower.", "As a test of the program alone, VASP made r²SCAN+rVV10 single points on the same structures for 1099 steps of smaller fragments without spin. Its barriers differed from our DFT code's by a mean 0.004 eV (0.6% of their mean size), and by at most 0.03."], "outcome": "On the lowest proposed path DFT found no saddle, and its start relaxed straight to the products. The top is no stationary point: DFT relaxed it with its reacting coordinates held where PET-MAD's path was highest, and with springs on any other bond within the adsorbate that was about to part.", "top_above_the_reactants_eV": {"r²SCAN+rVV10": 0.08, "optB88-vdW": 0.07, "RPBE": -0.07}, "reaction_energy_eV": {"rev-vdW-DF2": -0.48, "r²SCAN+rVV10": -0.56, "optB88-vdW": -0.53, "RPBE": -0.81, "range": "0.33 eV, 55% of their mean size (0.08 eV without RPBE)", "signs": "agree"}, "rates": {"about": "By transition-state theory, at kT/h over the highest in free energy of the top and the two sides, with no tunnelling, diffusion or count of equivalent paths. Where two fragments meet, a constant is per site, and is to be multiplied by both coverages. The adsorbate's atoms vibrate harmonically on a rigid slab, with imaginary modes and those under 50 cm⁻¹ raised to that, which understates the entropy of what is loosely bound.", "°C": [200, 300, 400], "forward": {"rev-vdW-DF2_zero_point_change_to_the_top_eV": -0.01, "rev-vdW-DF2_prefactor_over_the_top_at_300_°C_per_s": "8.9e+12", "log10_rate_constant_per_s": {"rev-vdW-DF2": [12.1, 12.3, 12.4], "r²SCAN+rVV10": [12.2, 12.4, 12.5], "optB88-vdW": [12.3, 12.5, 12.6], "RPBE": [13.0, 13.1, 13.1], "range": [0.9, 0.8, 0.7], "range_without_RPBE": [0.2, 0.2, 0.2]}}, "backward": {"rev-vdW-DF2_zero_point_change_to_the_top_eV": -0.01, "rev-vdW-DF2_prefactor_over_the_top_at_300_°C_per_s": "1.1e+12", "log10_rate_constant_per_s": {"rev-vdW-DF2": [6.1, 7.1, 7.9], "r²SCAN+rVV10": [5.4, 6.5, 7.4], "optB88-vdW": [5.8, 6.9, 7.6], "RPBE": [3.5, 5.1, 6.2], "range": [2.6, 2.0, 1.7], "range_without_RPBE": [0.7, 0.6, 0.5]}}}, "in_rev-vdW-DF2": {"apart": {"SiN(C(CH3)(NCH3))(CH3)*": "N to 1 Co and 1 Si; C to 1 Co; Si to 2 Co and 3 Si", "Me-amd*": "N to 1 Co; N to 1 Si", "Si*": "Si to 3 Co and 2 Si"}, "along_the_path": {"top": {"eV_against_the_top_on_the_structures_mesh": 0.0, "parting_N11–Si16_Å": 2.28, "bonded": "N to 1 Co; N to 1 Si; Si to 3 Co and 1 Si"}, "after": {"eV_against_the_top_on_the_structures_mesh": -0.21, "parting_N11–Si16_Å": 3.04, "bonded": "N to 1 Co; N to 1 Si; Si to 3 Co and 1 Si"}}, "at_the_top": {"bonds_to_the_slab_Å": {"N5–Co(s)": [1.94], "N11–Si(s)": [1.92], "Si16–Co(s)": [2.27, 2.38, 2.86], "Si16–Si(s)": [2.4]}, "own_bonds_Å": {"C1–N5": 1.47, "N5–C6": 1.31, "C6–C7": 1.5, "C6–N11": 1.4, "N11–C12": 1.48, "N11–Si16": 2.28}, "bader_charge_e": -0.31, "bader_charges_e": {"C1": 0.31, "N5": -1.09, "C6": 0.96, "C7": 0.02, "N11": -1.36, "C12": 0.28, "Si16": 0.37}, "work_function_eV": {"clean": 4.79, "with_it": 3.68}, "d_band_centre_of_the_bonded_atoms_when_clean_eV": -1.12, "largest_move_of_a_slab_atom_Å": 0.22, "wavenumbers_cm-1": "25 71 108 119 142 154 168 181 197 231 250 261 303 345 366 417 529 565 615 797 946 1002 1006 1075 1084 1104 1108 1136 1271 1353 1381 1395 1407 1415 1422 1439 1446 1459 1539 2913 2923 2947 2980 2995 3006 3010 3028 3062", "structure_Å": "C1 0.00 0.00 2.76; H2 0.65 0.08 3.65; H3 0.17 0.87 2.12; H4 -1.06 0.03 3.08; N5 0.29 -1.21 1.99; C6 0.48 -2.33 2.66; C7 0.25 -2.46 4.14; H8 -0.21 -3.43 4.36; H9 1.19 -2.40 4.70; H10 -0.42 -1.67 4.51; N11 0.85 -3.48 1.96; C12 1.72 -4.41 2.72; H13 2.65 -3.90 3.03; H14 1.98 -5.25 2.07; H15 1.20 -4.80 3.61; Si16 -0.84 -4.85 1.32; Co(s) 0.27 -1.10 0.06; Si(s) 1.32 -3.21 0.12; Co(s) -0.30 -4.76 -0.89; Si(s) -1.96 -6.46 -0.08; Co(s) -2.73 -4.22 0.02; Co(s) 0.21 -7.18 0.03"}}, "notes": ["Another path has a saddle in rev-vdW-DF2, at +0.22 eV from this top.", "In RPBE the top lies below the reactants or the products, so the barrier is only the rise to the higher of those."], "run_times": ["a search for a fragment's poses with the learned potential PET-MAD (112 atoms): 1,960 s on 16 vCPUs (Intel Xeon).", "a search for a step's saddles with the learned potential PET-MAD (112 atoms): 1,331 s on 16 vCPUs (AMD EPYC).", "rev-vdW-DF2 search for a saddle and its ends in our DFT code, with the learned potential PET-MAD choosing the steps, 2 runs (112 atoms): 561 to 1,141 s each on 16 vCPUs (AMD EPYC).", "rev-vdW-DF2 relaxation of a slab in our DFT code (96 atoms): 26 s on 16 vCPUs (AMD EPYC).", "rev-vdW-DF2 single point on a slab in our DFT code, with a search for lower electronic states, 3 runs (96 to 112 atoms): 18 to 662 s each on 16 vCPUs (AMD EPYC, Intel Xeon).", "r²SCAN+rVV10 single point on a slab in our DFT code, with a search for lower electronic states, 2 runs (96 to 112 atoms): 173 to 266 s each on 16 vCPUs (AMD EPYC, Intel Xeon).", "optB88-vdW single point on a slab in our DFT code, with a search for lower electronic states, 2 runs (96 to 112 atoms): 42 to 111 s each on 16 vCPUs (AMD EPYC).", "RPBE single point on a slab in our DFT code, with a search for lower electronic states, 2 runs (96 to 112 atoms): 36 to 88 s each on 16 vCPUs (AMD EPYC).", "searches for saddles and their ends with a learned potential, and not DFT (112 atoms): 31 s on one shared H100.", "rev-vdW-DF2 force constants of an adsorbate by finite differences in our DFT code, 3 runs (112 atoms): 505 to 802 s each on 16 vCPUs (AMD EPYC, Intel Xeon)."]}